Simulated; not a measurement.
{"formula": "LaIr2Al9", "space_group": "I4_1/amd", "property": "plasma frequency and Fermi velocity", "method": {"name": "r²SCAN", "program": "The DFT code and BoltzTraP2 26.3.1", "known_error": "In our tests on 28 metals, its plasma frequencies missed the measured ones by 13% in the median and were mostly too high, most of all in the magnets Fe and FeSn, at 1.7 and 2.6 times the measured."}, "notes": ["BoltzTraP2 interpolated the bands from 2615 irreducible k-points. The sums over the Fermi surface are at 300 K, without spin–orbit coupling. The plasma frequency is Drude's, unscreened. All electrons are taken to have one mean free path λ, which isn't calculated. Correlations that make electrons heavier are left out."], "values": {"plasma_frequency_eV": 2.49, "rms_fermi_velocity_1e5_m_per_s": 3.2, "resistivity_times_mean_free_path_1e-16_ohm_m2": 28.3, "lowest_plasma_frequency_eV": 1.87, "highest_plasma_frequency_eV": 3.4, "resistivity_times_mean_free_path_along_best_axis_1e-16_ohm_m2": 16.3, "resistivity_times_mean_free_path_along_worst_axis_1e-16_ohm_m2": 45.0}, "structure": {"origin_choice": 2, "cell": {"a": 10.696, "c": 7.009}, "sites": [["La", "4a", 0, 0.75, 0.125], ["Ir", "8d", 0, 0, 0.5], ["Al", "4b", 0, 0.25, 0.375], ["Al", "32i", 0.1227, 0.0483, 0.1872]], "relaxed_in": "r²SCAN", "starting_structure": "a calculated one from the Alexandria database"}, "ground_state": {"method": "r²SCAN", "program": "dft", "energy_above_hull_meV_per_atom": 20, "magnetic_order": "none"}, "notes_on_the_results": {"notes": ["The plasma frequency is 1.87 eV in the ab plane and 3.40 along c, with a root mean square of 2.49. On their own k-mesh, these sums have 0.39 states per eV and atom at the Fermi level.", "The resistivity times λ is 45.0 × 10⁻¹⁶ Ω m² in the ab plane and 16.3 along c, with a harmonic mean of 28.3."]}, "run_times": {"this_property": ["r²SCAN single point with band energies, 13 runs (24 atoms, 108 k-points): from 11 s (bands at 29 k-points) to 60 s (bands at 943 k-points) on 16 vCPUs (AMD EPYC), summing to 7.3 min.", "BoltzTraP2, band interpolation and Boltzmann transport, 6 runs (24 atoms, 7 bands): from 2 s (29 irreducible k-points) to 55 s (2,615 irreducible k-points) on 4 vCPUs (AMD EPYC), summing to 77 s.", "Together these used 2.0 vCPU-hours."]}}